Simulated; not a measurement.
{"formula": "CuNiTe4", "space_group": "C2/m", "property": "relaxed structure and formation energy", "method": {"name": "r²SCAN", "program": "dft", "known_error": "On compounds other than oxides and halides in our tests, it missed measured formation enthalpies by 0.06 eV per atom and volumes by 1.6% on average. Its competing phases and elements may have used any of our builds. Put on one zero, their energies agreed within 0.13 meV per atom in nine of ten, but about one magnetic run in fifty ended in another state."}, "notes": ["A learned potential took the relaxation's first steps, and DFT finished it. No distortion of lower symmetry was looked for, except any that an order of spins or orbitals brings, so the crystal may be unstable against one.", "The values with spin–orbit coupling rest on a further run, with no atom moved. All the others leave it out.", "The hull is built from a list of measured and predicted phases of these elements, in the same method. Most of those were relaxed by a learned potential and then loosely by DFT, which in a few left the potential's cell as it was.", "In our tests the cohesive energies of 22 transition metals missed by 0.4 eV per atom on average, and a compound carries its elements' errors in proportion.", "The states at the Fermi level are averaged over about 0.1 eV.", "A label such as Te1 counts that element's sites, in the structure's order.", "The formation energy is relative to fcc Cu, ferromagnetic fcc Ni and trigonal Te.", "Our list of phases has no other structure of this formula, so none was compared."], "structure": {"cell": {"a": 12.374, "b": 3.94, "c": 6.868, "beta": 121.95}, "sites": [["Cu", "2a", 0, 0, 0], ["Ni", "2d", 0, 0.5, 0.5], ["Te", "4i", 0.1188, 0, 0.441], ["Te", "4i", 0.362, 0, 0.0587]], "relaxed_in": "r²SCAN", "before_relaxation": {"source": "a calculated one from the Alexandria database", "space_group": "C2/m", "cell": {"a": 12.422, "b": 3.945, "c": 6.917, "beta": 122.76}, "sites": [["Cu", "2a", 0, 0, 0], ["Ni", "2d", 0, 0.5, 0.5], ["Te", "4i", 0.122, 0, 0.448], ["Te", "4i", 0.3627, 0, 0.056]]}}, "values": {"formation_energy_eV_per_atom": -0.104, "energy_above_hull_meV_per_atom": 38, "cohesive_energy_eV_per_atom": 3.04, "band_gap_eV": 0.0, "states_at_fermi_level_per_eV_per_atom": 0.44, "unenhanced_sommerfeld_coefficient_mJ_per_K2_per_mol_of_atoms": 1.03, "density_g_per_cm3": 7.4, "volume_Å3_per_atom": 23.67, "magnetic_order": "none", "formation_energy_with_spin_orbit_eV_per_atom": -0.103, "band_gap_with_spin_orbit_eV": 0.0, "states_at_fermi_level_with_spin_orbit_per_eV_per_atom": 0.46, "dimensions_of_bonding": 3, "is_polar": false, "nearest_neighbours_Å": {"Cu–Te": 2.57, "Ni–Te": 2.57}, "neighbours": {"Cu": "6 Te (2 at 2.57 and 4 at 2.77 Å) [CuTe₆ octahedron, angles 81 to 99°]", "Ni": "6 Te (2 at 2.57 and 4 at 2.61 Å) [NiTe₆ octahedron, angles 82 to 98°]", "Te1": "1 Cu at 2.57 Å and 2 Ni at 2.61 Å", "Te2": "1 Ni at 2.57 Å, 2 Cu at 2.77 Å and 2 Te at 3.14 Å"}, "shortest_distances_of_other_pairs_Å": {"Cu–Cu": 3.94, "Ni–Ni": 3.94, "Cu–Ni": 3.96}, "lowest_mixture_of_other_formulas": [{"formula": "NiTe2", "space_group": "P-3m1", "share_of_atoms": 0.5, "formation_energy_eV_per_atom": -0.225, "structure_is_from": "the Materials Project"}, {"formula": "CuTe", "space_group": "C2/m", "share_of_atoms": 0.333, "formation_energy_eV_per_atom": -0.091, "structure_is_from": "our own calculations"}, {"formula": "Te", "share_of_atoms": 0.167}], "energy_above_that_mixture_meV_per_atom": 38}, "notes_on_the_results": {"notes": ["Through its 6 Te, Cu shares edges with 2 Cu and 4 Ni. Through its 6 Te, Ni shares edges with 4 Cu and 2 Ni.", "The CuTe in the mixture lies 12 meV per atom below a measured form, which is in space group Pmmn (COD 1526237).", "The relaxed crystal is itself among the listed phases, one from Alexandria.", "No lower state came from starting with parallel or opposed spins."]}, "run_times": {"relaxation_and_ground_state": ["The learned potential PET-OMat, first guess at the structure, which DFT may not use (6 atoms): 10 s on 4 vCPUs (AMD EPYC).", "r²SCAN single point, 10 runs (6 atoms): from 10 s (72 k-points, spin-polarised) to 25 s (675 k-points) on 4 vCPUs (AMD EPYC), summing to 2.4 min.", "r²SCAN single point, 5 runs (12 atoms, spin-polarised, light settings): from 13 s (135 k-points) to 21 s (120 k-points) on 16 vCPUs (AMD EPYC), summing to 84 s.", "r²SCAN relaxation, 2 runs (6 atoms): 14 s (288 k-points, 8 steps) and 17 s (675 k-points, 5 steps) on 16 vCPUs (AMD EPYC).", "r²SCAN single point with band energies (6 atoms, 300 k-points, bands at 432 k-points): 10 s on 16 vCPUs (AMD EPYC).", "r²SCAN single point with density of states (6 atoms, 135 k-points, 1,080-point k-mesh for the density of states): 7 s on 16 vCPUs (AMD EPYC).", "r²SCAN+SOC single point with density of states (6 atoms, 135 k-points, 1,080-point k-mesh for the density of states): 26 s on 16 vCPUs (AMD EPYC).", "Together these used 52 vCPU-minutes."]}}